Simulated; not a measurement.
{"formula": "SrCuAuSn2", "space_group": "I-4m2", "property": "electric field gradients and quadrupole couplings", "method": {"name": "r²SCAN", "program": "dft", "known_error": "These runs use's own PAW data, which differ from the ground state's."}, "notes": ["The gradients are for atoms at rest. Vzz is the tensor's principal value of largest size. A coupling is the size of eQVzz/h, for the isotope's tabulated quadrupole moment Q (Stone, IAEA, INDC(NDS)-0833, 2021).", "Spin–orbit coupling is left out, which can move the gradients at and beside Au and Sn. In our tests it moved some heavy elements' by next to nothing, and Bi's in Bi₂Se₃ by over half.", "The remaining notes are on the crystal's structure and ground state.", "r²SCAN puts grey tin, the reference for Sn, about 0.1 eV per atom too far below white tin, the metal (against the real difference in Mehl et al., arXiv:2010.07168). So a metal's formation energy can be about 0.1 eV too high for each Sn atom, as our fit to measured intermetallics also finds, with a wide scatter. That changes its energy above the hull only where elemental Sn is a competing phase."], "caution": "Some of these results are doubtful; see the notes after them.", "values": {"sites": {"Sr": {"Vzz_1e21_V_per_m2": 0.13, "asymmetry": 0.0, "isotope": "87Sr", "quadrupole_coupling_size_MHz": 0.951, "highest_NQR_line_MHz": 0.158}, "Cu": {"Vzz_1e21_V_per_m2": -0.91, "asymmetry": 0.0, "isotope": "63Cu", "quadrupole_coupling_size_MHz": 4.84, "highest_NQR_line_MHz": 2.42}, "Au": {"Vzz_1e21_V_per_m2": -2.73, "asymmetry": 0.0, "Vzz_axis": "along c", "isotope": "197Au", "quadrupole_coupling_size_MHz": 36.1, "highest_NQR_line_MHz": 18.1}, "Sn": {"Vzz_1e21_V_per_m2": 9.07, "asymmetry": 0.41}}}, "structure": {"cell": {"a": 4.645, "c": 11.175}, "sites": [["Sr", "2a", 0, 0, 0], ["Cu", "2c", 0, 0.5, 0.25], ["Au", "2d", 0, 0.5, 0.75], ["Sn", "4e", 0, 0, 0.3716]], "relaxed_in": "r²SCAN", "starting_structure": "a calculated one from the Alexandria database"}, "ground_state": {"method": "r²SCAN", "program": "dft", "energy_above_hull_meV_per_atom": 57, "magnetic_order": "none"}, "notes_on_the_results": {"notes": ["By Löwdin's projections in the DFT code, Au's d orbitals hold 9.65 electrons, and dxy + dx²−y² − (dxz + dyz)/2 − dz² is +0.01, with z along the axis of Vzz. These counts move charge from anions to cations, so they compare only between sites with like neighbours, and to about 0.03 electron. A positive imbalance makes Vzz more positive, but uneven p orbitals, which aren't counted, often outweigh it.", "The gradient at Au is less sure than the known error says. Those of linear gold(I) were 11 to 38% too small, and those of square-planar gold(III) up to 1.9 mm/s off, most of all where the measured one is near zero.", "At Sr, Cu and Sn, a coarser mesh of k-points may change the gradient by up to a quarter, or by 0.04 × 10²¹ V/m² where it is small."]}, "run_times": {"this_property": ["r²SCAN single point with electric field gradients (5 atoms, 3,888 k-points): 82 s on 4 vCPUs (Intel Xeon).", "r²SCAN single point with electric field gradients on a coarser k-mesh as a check (5 atoms, 1,600 k-points): 44 s on 4 vCPUs (Intel Xeon).", "r²SCAN single point (5 atoms, 864 k-points): 34 s on 4 vCPUs (AMD EPYC).", "Together these used 11 vCPU-minutes."]}}